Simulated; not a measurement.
{"formula": "Ca11Fe2N10", "space_group": "Cm", "property": "effective masses", "method": {"name": "r²SCAN without spin–orbit coupling or phonons, as the bare bands' conductivity masses, averaged over each edge's carriers at 300 K", "program": "The DFT code and BoltzTraP2 26.3.1"}, "notes": ["A carrier's mass is the harmonic mean over directions.", "The distance to the next band is the least at one k-point, among the states within 0.1 eV of the edge.", "A density-of-states mass is that of one band with both spins which would hold as many carriers.", "The moments are held in their order, which a real crystal may have lost at 300 K. Another order, even of nearly the same energy, can halve or double a heavy mass.", "Values are capped at 50 mₑ. A heavier mass is only rough, and the interpolation's noise can make it far too light.", "Coordinates of k are in the reciprocal axes of the conventional cell.", "The remaining notes are on the crystal's structure and ground state.", "r²SCAN can choose the wrong magnetic order, or give one to a crystal that really has none."], "caution": "Some of these results are doubtful; see the notes after them.", "values": {"electron_mass_mₑ": 3.3, "electron_masses_by_direction_mₑ": {"along b": 1.8, "along a": 2.8, "normal to the ab plane": "over 50"}, "electron_density_of_states_mass_mₑ": 2.5, "effective_density_of_conduction_states_at_300_K_per_cm3": 1e+20, "conduction_bottom_at": "zone-boundary point k = (0, 1, 0)", "distance_to_the_next_conduction_band_of_its_spin_eV": 0.17, "distance_to_the_conduction_bottom_of_the_other_spin_eV": 0.05, "hole_mass_mₑ": 2.8, "hole_masses_by_direction_mₑ": {"along a": 1.7, "along b": 2.0, "normal to the ab plane": "over 50"}, "hole_density_of_states_mass_mₑ": 2.1, "effective_density_of_valence_states_at_300_K_per_cm3": 7.6e+19, "valence_top_at": "zone-boundary point k = (0, 1, 0)", "distance_to_the_next_valence_band_of_its_spin_eV": 0.38, "distance_to_the_valence_top_of_the_other_spin_eV": 0.08}, "structure": {"cell": {"a": 6.299, "b": 10.379, "c": 12.312, "beta": 94.23}, "sites": [["Ca", "2a", 0, 0, 0], ["Ca", "2a", -0.201, 0, 0.6349], ["Ca", "2a", 0.2263, 0, 0.256], ["Ca", "4b", 0.2058, 0.2082, 0.5021], ["Ca", "4b", 0.3261, 0.3067, 0.2484], ["Ca", "4b", 0.4046, 0.1952, 1.0167], ["Ca", "4b", 0.2531, 0.1994, 0.7562], ["Fe", "2a", 0.6388, 0, 0.3856], ["Fe", "2a", 0.5814, 0, 0.8781], ["N", "2a", 0.3119, 0, 0.8886], ["N", "2a", 0.9039, 0, 0.3644], ["N", "4b", 0.1147, 0.1661, 0.1318], ["N", "4b", -0.0391, 0.1978, 0.6321], ["N", "4b", 0.2128, 0.3578, 0.9023], ["N", "4b", 0.5015, 0.1433, 0.3692]], "relaxed_in": "r²SCAN", "starting_structure": "a calculated one from the Materials Project"}, "ground_state": {"method": "r²SCAN", "program": "dft", "energy_above_hull_meV_per_atom": 38, "magnetic_order": "ferrimagnetic", "kind_of_order_is_decided_in_this_method": false}, "notes_on_the_results": {"notes": ["Electrons, whose edge lies at the zone-boundary point k = (0, 1, 0): 1.83 mₑ along b, 2.76 along a and 920 normal to the ab plane, with a harmonic mean of 3.29. Their density-of-states mass, that of one band with both spins which would hold as many carriers as all their valleys do, is 2.54 mₑ. At the edge's own wavevector, the next band of its spin lies 0.33 eV higher. Among the states within 0.1 eV of the edge, that vertical distance falls to about 0.17 eV. The other spin's edge lies about 0.05 eV higher.", "Holes, whose edge lies at the zone-boundary point k = (0, 1, 0): 1.70 mₑ along a, 2.05 along b and 480 normal to the ab plane, with a harmonic mean of 2.78. Their density-of-states mass, that of one band with both spins which would hold as many carriers as all their valleys do, is 2.10 mₑ. At the edge's own wavevector, the next band of its spin lies 0.58 eV lower. Among the states within 0.1 eV of the edge, that vertical distance falls to about 0.38 eV. The other spin's edge lies about 0.08 eV lower.", "The gap of these bands, 0.81 eV, is well under HSE06's, 1.60, but HSE06 can overstate the gaps of such compounds, so either may be the nearer.", "The remaining notes are on the crystal's structure and ground state.", "The crystal's relaxation moved far from the starting structure.", "The magnetic order is undecided, since the lowest states are too close to rank with confidence. Its opposed Fe moments are equal, as in an antiferromagnet, and it counts as ferrimagnetic only because no symmetry relates their sites.", "The gap depends on the order: in r²SCAN and on the same k-points, another state, with a net moment of 4.0 μB per formula unit, has a gap that is 0.06 eV narrower.", "Without a U, the gap in r²SCAN of a compound with moments on an open d shell can be several times too narrow."], "on_the_method": {"known_error": "We have no test on magnets or on bands as narrow as its electrons', whose masses depend strongly on the functional, and whose real carriers often hop as small polarons."}}, "run_times": {"this_property": ["r²SCAN single point with band energies, 5 runs (23 atoms, 96 k-points, spin-polarised): from 45 s (bands at 44 k-points) to 3.0 min (bands at 320 k-points) on 16 vCPUs (AMD EPYC), summing to 9.6 min.", "BoltzTraP2, band interpolation and Boltzmann transport (23 atoms, 8 bands, 372 irreducible k-points): 4 s on 4 vCPUs (AMD EPYC).", "Together these used 2.6 vCPU-hours."]}}